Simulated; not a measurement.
{"formula": "K2Si2O5", "space_group": "Cc", "property": "relaxed structure and ground state", "method": {"name": "optB88-vdW", "program": "VASP 6.6.1", "in_general": "The crystal is relaxed with density functional theory in VASP, a plane-wave PAW code, using optB88-vdW, a nonlocal van der Waals functional, with spin. DFT starts from a learned potential's guess (PET-MAD or PET-OMat) where that lies near the starting structure, and from the starting structure too where the guess goes far. A few collinear magnetic orders are tried wherever a moment survives, and the relaxation keeps the starting symmetry unless such an order lowers it. All this is at 0 K, for perfectly ordered crystals, without zero-point energy, spin–orbit coupling or a Hubbard U. VASP gives the energies, forces and stresses, and our own optimiser moves the atoms and the cell, with the stress corrected for the finite cutoff."}, "structure": {"cell": {"a": 16.258, "b": 11.302, "c": 9.93, "beta": 115.67}, "sites": [["K", "4a", 0, 0.0141, 0], ["K", "4a", 0.012, 0.2423, 0.7663], ["K", "4a", 0.0517, 0.4795, 0.9579], ["K", "4a", 0.152, 0.2265, 0.6091], ["K", "4a", 0.2977, 0.2342, 0.0076], ["K", "4a", 0.355, 0.2424, 0.4183], ["Si", "4a", 0.0993, 0.2695, 0.2225], ["Si", "4a", 0.1908, 0.0223, 0.364], ["Si", "4a", 0.2151, 0.4856, 0.8097], ["Si", "4a", 0.3191, 0.0192, 0.7082], ["Si", "4a", 0.3372, 0.4829, 0.6508], ["Si", "4a", 0.4382, 0.2513, 0.8082], ["O", "4a", 0.0351, 0.3021, 0.3112], ["O", "4a", 0.0406, 0.242, 0.0514], ["O", "4a", 0.1079, 0.0608, 0.7708], ["O", "4a", 0.1513, 0.3864, 0.8262], ["O", "4a", 0.1656, 0.386, 0.2465], ["O", "4a", 0.1728, 0.1669, 0.329], ["O", "4a", 0.2241, 0.0118, 0.5482], ["O", "4a", 0.2491, 0.4372, 0.6819], ["O", "4a", 0.2838, 0.0136, 0.8427], ["O", "4a", 0.3061, 0.4834, 0.4674], ["O", "4a", 0.3544, 0.158, 0.7083], ["O", "4a", 0.3748, 0.3946, 0.2293], ["O", "4a", 0.3917, 0.0815, 0.2331], ["O", "4a", 0.4134, 0.3731, 0.7042], ["O", "4a", 0.4534, 0.2716, 0.9746]], "relaxed_in": "optB88-vdW", "starting_structure": "a measured one from the Crystallography Open Database", "before_relaxation": {"space_group": "Cc", "cell": {"a": 16.322, "b": 11.243, "c": 9.919, "beta": 115.97}, "sites": [["K", "4a", 0, 0.0149, 0], ["K", "4a", 0.0161, 0.2396, 0.7638], ["K", "4a", 0.0547, 0.4792, 0.95], ["K", "4a", 0.1553, 0.2254, 0.6055], ["K", "4a", 0.3037, 0.2333, 0.0013], ["K", "4a", 0.3578, 0.2432, 0.4129], ["Si", "4a", 0.1009, 0.27, 0.2184], ["Si", "4a", 0.1951, 0.0246, 0.3571], ["Si", "4a", 0.2157, 0.486, 0.8062], ["Si", "4a", 0.3231, 0.0186, 0.7031], ["Si", "4a", 0.3374, 0.4822, 0.6475], ["Si", "4a", 0.4413, 0.2522, 0.8048], ["O", "4a", 0.0373, 0.2969, 0.3052], ["O", "4a", 0.0428, 0.2431, 0.0485], ["O", "4a", 0.1147, 0.0592, 0.7687], ["O", "4a", 0.1551, 0.384, 0.8209], ["O", "4a", 0.1637, 0.3885, 0.2445], ["O", "4a", 0.1739, 0.1672, 0.3204], ["O", "4a", 0.2318, 0.0157, 0.5409], ["O", "4a", 0.2513, 0.4411, 0.6821], ["O", "4a", 0.2847, 0.0087, 0.8315], ["O", "4a", 0.3049, 0.4824, 0.4651], ["O", "4a", 0.3608, 0.1557, 0.713], ["O", "4a", 0.3781, 0.3965, 0.2247], ["O", "4a", 0.3949, 0.0816, 0.2278], ["O", "4a", 0.411, 0.3718, 0.6987], ["O", "4a", 0.4587, 0.2742, 0.9705]]}}, "values": {"volume_Å3_per_atom": 15.23, "density_g_per_cm3": 2.6, "formation_energy_eV_per_atom": -2.711, "band_gap_eV": 4.44, "least_direct_gap_eV": 4.44, "magnetic_order": "none"}, "measured": ["Measured at 150 K: a = 16.322 Å, b = 11.243 Å, c = 9.919 Å and β = 115.97° (Acta Crystallographica B, 1998; COD 2003026). The relaxed volume is 0.5% larger. In the measured cell, the relaxed fractional coordinates put every atom within 0.11 Å of its measured place."], "notes_on_the_results": {"notes": ["Relaxed K₂Si₂O₅: space group Cc, 54 atoms in the primitive cell, 15.23 Å³ per atom, 2.60 g/cm³", "Neighbours: K1 has 9 O at 2.63 to 3.47 Å, 2 Si at 3.35 and 3.44 Å and 3 K (1 at 3.48, 1 at 3.52 and 1 at 3.53 Å) [1 more O at 3.69 Å]. K2 has 6 O at 2.56 to 2.71 Å [KO₆ octahedron, angles 84 to 99°]. K3 has 6 O at 2.68 to 3.15 Å [4 more O at 3.63 to 3.70 Å]. K4 has 8 O at 2.76 to 3.10 Å [1 more O at 3.39 Å]. K5 has 7 O at 2.70 to 3.23 Å [2 more O at 3.55 to 3.58 Å]. K6 has 9 O at 2.67 to 3.24 Å [1 more O at 3.76 Å]. Si1, Si2, Si3, Si4, Si5 and Si6 have 4 O at 1.57 to 1.68 Å [SiO₄ tetrahedron, angles 100 to 119°]. O1, O6, O9 and O11 have 2 Si at 1.66 to 1.67 Å (135 to 145° apart) and 2 K at 2.82 to 3.10 Å. O2, O4, O12, O13 and O15 have 1 Si at 1.58 Å and 4 K at 2.61 to 2.91 Å. O3 has 1 Si at 1.57 Å and 5 K (3 at 2.56 to 2.76 and 2 at 3.46 to 3.55 Å). O5 has 2 Si at 1.65 Å (160° apart) and 2 K at 2.86 and 3.24 Å. O7, O10 and O14 have 2 Si at 1.66 to 1.67 Å (139 to 140° apart) and 3 K at 2.87 to 3.47 Å. O8 has 2 Si at 1.67 and 1.68 Å (129° apart) and 2 K at 2.77 and 3.15 Å. The shortest Si–Si distance is 3.02 Å and K–K 3.19 Å.", "Formation energy: −2.711 eV per atom, from bcc K (space group Im-3m), Si (space group Fd-3m) and O₂ molecules.", "Magnetism: no moments survive from a start with parallel spins.", "Band gap (optB88-vdW): 4.44 eV, direct, at Γ."]}, "run_times": {"this_calculation": ["The learned potential PET-MAD, first guess at the structure, which DFT may not use (54 atoms): 21 s on 4 vCPUs (AMD EPYC).", "VASP, optB88-vdW single point, 2 runs (54 atoms): 3.4 min (9 k-points, spin-polarised, light settings) and 5.9 min (24 k-points) on 32 vCPUs (Intel Xeon).", "The learned potential PET-OMat, finite-difference Hessian to precondition DFT's relaxation (54 atoms): 25 s on 4 vCPUs (AMD EPYC).", "VASP, optB88-vdW relaxation (54 atoms, 9 k-points, 5 steps): 13 min on 32 vCPUs (Intel Xeon).", "VASP, optB88-vdW single point with band energies (54 atoms, 12 k-points, bands at 58 k-points): 39 min on 32 vCPUs (Intel Xeon).", "Together these used 33 vCPU-hours."]}}